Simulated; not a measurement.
{"material": "amorphous Si₁₉Ge₁₀Se₅₄Te₁₇", "family": "infrared chalcogenide glasses", "design": {"base": "Se", "second": "Te", "second_percent": 17, "third": "Si", "third_percent": 19, "fourth": "Ge", "fourth_percent": 10}, "nominal_atomic_percent": {"Ge": 10.0, "Se": 54.0, "Si": 19.0, "Te": 17.0}, "method": "One cell of this glass, which learned potentials quenched from the melt and DFT then relaxed. One cell's values scatter about the glass's. The melts were cooled under a load, which was chosen to bring six trial glasses near their measured densities. So fast a quench leaves more disorder than a real glass has, and the composition may really crystallise or unmix. VASP then calculated the cells in r²SCAN+rVV10 at one k-point, without spin. A cell counts as relaxed if no force is over 0.15 eV/Å. A learned potential proposes how the ions follow a strain or a field, and directions in which it slides are pinned. That can leave one cell's modulus a fifth too high. The moduli are Voigt's averages, an upper bound. Neighbours are counted within 0.4 Å of the sum of their covalent radii but not across four-membered rings, and their means are over the atoms. The mean bond length averages each kind of bond's median. The formation energy is from the elements' crystals and molecules, whose runs had their own cutoff and k-meshes, with no correction. The electrons' responses are plain r²SCAN's. The spectrum is of independent electrons on a finer mesh, with the empty bands raised by HSE06's shift. Tauc's line is fitted where α is 100,000 to 400,000 per cm. The index is at 1550 nm, from that spectrum alone. The index leaves out the defects' absorption, below the Tauc gap or under 0.25 eV in r²SCAN. A nearly gapless cell's index can be a fifth from the others'.", "check_against_measurements": {"summary": "Against measurements on chalcogenide films and glasses, this method's mean error, and its root-mean-square error in a change, were: density 3% low and 4% (32 cases, and 1 with no value); Young's modulus 14% low and 20% (32 cases); index 7% high and 11% (18 cases); dielectric constant κ 4% high and 24% (8 cases, and 2 with no value); Tauc gap 22% low and 29% (27 cases). Over amorphous materials of all sorts, they were 1% high and 2% for 50 bond lengths, and 1% high and 13% for 53 coordination numbers. Between like materials the Tauc gap did no better than predicting no change. There were too few cases to judge dielectric constant κ. No formation energy or thermal conductivity was compared.", "properties": {"density": {"bar": "met", "least_change_taken_as_resolved": "10%"}, "Young's modulus": {"bar": "missed, with an error in a change of 20%, against a bar of 13% and 44% for predicting no change", "least_change_taken_as_resolved": "22%"}, "refractive index": {"bar": "missed, with an error in a change of 11%, against a bar of 3.5% and 22% for predicting no change", "least_change_taken_as_resolved": "13%"}, "mean bond length": {"bar": "missed, with an error in a change of 2.7% among films, against a bar of 2% and 22% for predicting no change", "least_change_taken_as_resolved": "4%"}, "mean coordination number": {"bar": "missed, with an error in a change of 13% (15% among films), against a bar of 10% and 69% for predicting no change", "least_change_taken_as_resolved": "17%"}}, "failed": {"Tauc gap, between like materials": "an error in a change of 29%, against a bar of 9% and 24% for predicting no change"}}, "atoms_in_the_cell": {"Ge": 10, "Se": 54, "Si": 19, "Te": 17}, "density_g_per_cm3": 3.91, "youngs_modulus_gpa": 15.126, "mean_coordination": 2.6, "mean_bond_length_angstrom": 2.391, "formation_energy_ev_per_atom": -0.255, "static_dielectric_constant": 9.145, "refractive_index": 2.521, "tauc_gap_ev": 1.237, "bulk_modulus_gpa": 10.88, "shear_modulus_gpa": 5.963, "electronic_dielectric_constant": 6.102, "hse06_gap_between_levels_at_gamma_ev": 1.353, "failures": [], "structure_from_the_learned_potential": {"cubic_cell_side_angstrom": 14.795, "positions_angstrom": {"Ge": [[8.454, 2.374, 12.965], [13.642, 11.181, 3.082], [0.811, 4.513, 11.761], [14.738, 9.814, 6.302], [6.16, 14.61, 5.535], [9.114, 6.289, 0.139], [10.93, 6.061, 5.833], [3.211, 0.377, 5.482], [1.76, 10.373, 0.679], [12.694, 14.006, 1.653]], "Se": [[3.055, 12.202, 1.373], [8.046, 13.074, 2.171], [12.77, 10.461, 5.132], [8.987, 10.175, 3.925], [2.924, 5.597, 11.383], [2.096, 1.364, 1.503], [1.456, 8.281, 9.244], [2.782, 11.189, 11.433], [6.806, 12.356, 5.745], [5.975, 11.798, 13.721], [10.982, 1.767, 6.901], [5.372, 8.73, 10.83], [11.061, 11.06, 7.955], [7.695, 10.048, 8.168], [10.727, 5.056, 8.031], [4.472, 3.669, 2.702], [7.244, 6.195, 8.805], [4.066, 10.485, 7.726], [4.753, 8.262, 7.253], [1.502, 14.443, 9.134], [8.707, 14.078, 8.471], [3.475, 9.017, 14.606], [3.437, 14.562, 12.541], [0.294, 11.301, 8.172], [13.818, 2.592, 8.362], [1.033, 2.143, 11.451], [10.13, 8.04, 10.225], [1.002, 7.685, 12.876], [5.885, 9.914, 2.262], [13.659, 14.324, 6.233], [2.211, 13.041, 5.662], [4.69, 14.771, 3.692], [0.054, 11.133, 14.038], [1.572, 5.601, 0.745], [11.651, 2.897, 1.126], [9.672, 11.739, 11.065], [13.088, 6.443, 5.085], [12.262, 14.219, 9.833], [7.962, 1.332, 5.347], [9.029, 10.126, 0.088], [13.163, 9.291, 11.28], [10.464, 13.351, 5.098], [4.02, 3.144, 13.692], [4.752, 0.625, 7.259], [13.225, 14.721, 14.24], [5.806, 0.687, 0.586], [1.812, 9.857, 4.705], [13.926, 5.6, 10.416], [9.6, 7.972, 6.39], [5.777, 12.542, 10.256], [2.424, 3.43, 8.205], [1.664, 2.146, 5.158], [6.718, 1.308, 11.684], [9.592, 0.513, 13.845]], "Si": [[9.498, 0.112, 6.493], [11.633, 1.527, 14.099], [9.608, 10.11, 9.445], [0.64, 13.367, 7.279], [2.32, 2.954, 3.128], [4.15, 2.22, 0.98], [14.064, 9.084, 13.338], [1.022, 1.901, 9.201], [4.695, 10.814, 0.544], [12.685, 0.662, 7.937], [5.09, 1.17, 13.26], [8.547, 12.371, 4.291], [4.48, 10.673, 9.994], [6.374, 8.309, 8.841], [0.006, 7.71, 10.801], [7.951, 10.785, 1.977], [4.474, 12.569, 12.125], [9.438, 6.884, 8.371], [10.506, 12.863, 9.238]], "Te": [[14.428, 7.412, 7.288], [9.662, 4.597, 4.045], [9.872, 4.012, 11.54], [11.171, 0.999, 2.815], [7.009, 5.442, 11.895], [11.598, 5.977, 13.99], [0.463, 9.043, 2.665], [14.621, 4.24, 14.167], [0.712, 4.893, 3.016], [8.628, 6.735, 2.674], [7.322, 4.317, 14.477], [12.35, 2.65, 12.0], [4.127, 3.804, 10.06], [12.572, 8.267, 0.442], [0.103, 13.437, 2.915], [11.626, 11.644, 1.567], [7.727, 8.155, 13.724]]}}, "structure_relaxed_by_dft": {"cubic_cell_side_angstrom": 14.839, "positions_angstrom": {"Ge": [[8.526, 2.417, 13.054], [13.655, 11.212, 3.13], [0.823, 4.516, 11.788], [14.781, 9.864, 6.321], [6.17, 14.657, 5.579], [9.142, 6.428, 0.136], [11.04, 6.169, 5.798], [3.208, 0.405, 5.504], [1.708, 10.371, 0.693], [12.763, 14.053, 1.666]], "Se": [[3.022, 12.201, 1.367], [8.059, 13.115, 2.187], [12.785, 10.52, 5.191], [8.983, 10.207, 3.947], [2.938, 5.597, 11.422], [2.11, 1.345, 1.517], [1.459, 8.366, 9.284], [2.807, 11.174, 11.52], [6.823, 12.396, 5.768], [5.969, 11.789, 13.79], [11.001, 1.765, 6.939], [5.374, 8.691, 10.816], [11.084, 11.094, 7.989], [7.727, 10.072, 8.186], [10.809, 5.139, 7.995], [4.454, 3.672, 2.701], [7.291, 6.222, 8.698], [4.073, 10.557, 7.768], [4.749, 8.348, 7.234], [1.455, 14.471, 9.171], [8.72, 14.093, 8.492], [3.452, 8.989, 14.725], [3.508, 14.597, 12.552], [0.29, 11.344, 8.194], [13.863, 2.59, 8.374], [1.018, 2.143, 11.49], [10.142, 8.064, 10.23], [1.048, 7.716, 12.87], [5.902, 9.936, 2.27], [13.711, 14.393, 6.231], [2.239, 13.095, 5.718], [4.704, 14.808, 3.724], [0.02, 11.115, 14.063], [1.645, 5.587, 0.667], [11.637, 2.905, 1.152], [9.709, 11.781, 11.097], [13.188, 6.552, 5.039], [12.292, 14.261, 9.845], [7.973, 1.341, 5.406], [9.036, 10.137, 0.094], [13.153, 9.234, 11.357], [10.482, 13.394, 5.121], [4.015, 3.115, 13.715], [4.756, 0.641, 7.298], [13.297, 14.78, 14.307], [5.838, 0.699, 0.6], [1.772, 9.927, 4.712], [14.017, 5.601, 10.39], [9.704, 8.074, 6.377], [5.805, 12.51, 10.309], [2.486, 3.379, 8.261], [1.669, 2.184, 5.168], [6.801, 1.329, 11.753], [9.656, 0.513, 13.865]], "Si": [[9.52, 0.102, 6.527], [11.687, 1.537, 14.172], [9.623, 10.141, 9.47], [0.627, 13.407, 7.298], [2.301, 2.965, 3.117], [4.153, 2.22, 0.971], [14.113, 9.039, 13.391], [1.022, 1.901, 9.233], [4.674, 10.802, 0.56], [12.721, 0.658, 7.948], [5.146, 1.165, 13.307], [8.565, 12.409, 4.311], [4.482, 10.657, 10.041], [6.388, 8.322, 8.811], [0.013, 7.727, 10.814], [7.963, 10.819, 1.977], [4.496, 12.577, 12.178], [9.479, 6.943, 8.329], [10.534, 12.903, 9.264]], "Te": [[14.56, 7.455, 7.287], [9.702, 4.694, 4.067], [9.988, 4.127, 11.68], [11.165, 0.949, 2.779], [6.997, 5.453, 11.993], [11.592, 5.93, 14.033], [0.383, 9.042, 2.676], [14.607, 4.327, 14.179], [0.706, 4.906, 2.922], [8.52, 6.729, 2.683], [7.365, 4.401, 14.528], [12.42, 2.654, 12.056], [4.16, 3.774, 10.155], [12.703, 8.198, 0.493], [0.123, 13.436, 2.919], [11.652, 11.705, 1.609], [7.674, 8.221, 13.737]]}}, "run_times": ["melt and quench on a learned NEP in LAMMPS, and an anneal on PET-MAD-S 1.6, 6 runs (100 atoms): 1,132 to 1,513 s each on 4 vCPUs (AMD EPYC).", "r²SCAN+rVV10 relaxation in VASP, 6 runs (100 atoms): 387 to 2,107 s each on 16 vCPUs (AMD EPYC, Intel Xeon).", "r²SCAN response to a field in VASP, 4 runs (100 atoms): 1,671 to 3,280 s each on 16 vCPUs (AMD EPYC).", "r²SCAN+rVV10 force constants in VASP, 4 runs (100 atoms): 580 to 866 s each on 16 vCPUs (AMD EPYC, Intel Xeon).", "r²SCAN+rVV10 elastic constants in VASP, 5 runs (100 atoms): 778 to 1,526 s each on 16 vCPUs (AMD EPYC, Intel Xeon).", "HSE06 levels in VASP, 4 runs (100 atoms): 168 to 296 s each on 16 vCPUs (AMD EPYC).", "r²SCAN optical spectrum in VASP, 4 runs (100 atoms): 617 to 935 s each on 16 vCPUs (AMD EPYC).", "r²SCAN+rVV10 elastic constants in VASP, with no result: 1,474 s on 16 vCPUs (AMD EPYC)."]}